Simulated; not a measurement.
{"molecule": "Pd(allyl)H", "what": "The cross section and rate for the ionisation of (allyl)hydridopalladium by electrons, with its polarisability, in the gas", "formula": "C3H6Pd", "ligands": {"allyl": "allyl"}, "about": "Each species is calculated as one molecule in vacuum, in its lowest form found. Molecules are chosen to fill series, and some have never been made.", "series": ["The ions of PdHX, in the gas", "The ions of Pd(allyl)X, in the gas", "The ions of Pd(allyl)₂₋ₙHₙ, in the gas"], "method": {"structure": "The lowest form found of the neutral, a singlet, from starts that the learned potential OrbMol-v2 proposed. It was relaxed in ωB97X-D3(BJ), in PySCF.", "cross_section": "The binary-encounter-Bethe (BEB) model of Kim and Rudd (Phys. Rev. A 50, 3954), a formula with no fitted constant, on the binding and kinetic energies of Hartree–Fock orbitals from PySCF 2.15.1. Those are in def2-TZVP. The level with the largest share (89%) of the orbital that ωB97X-D3(BJ)'s ion lacks is moved to ωB97M-V's vertical ionisation energy, as is any that lies above that, and the others keep Hartree–Fock's energies, which are often too deep. The rates depend strongly on those levels, so they're rougher than the peak. It's the total over all the ions that a collision gives, but leaves out excitation followed by autoionisation. Orbitals of like energies are listed together. Atoms beyond Ne have that basis uncontracted, and SBKJC core potentials, after Huo and Kim (Chem. Phys. Lett. 319, 576). Ionisation from those cores is left out.", "on_G₀W₀'s_levels": "The same sum, on ωB97X-D3(BJ)'s orbitals in that basis, with their binding energies from PySCF's G₀W₀ (density-fitted, by analytic continuation), and with no level moved. Each estimates a band of the photoelectron spectrum, without spin–orbit coupling, though beyond about 20 eV a real band often breaks up into satellites. Levels that DFT puts deeper than 40 eV only keep DFT's energies, and are marked so. A level's make-up is Löwdin's, in the free atoms' orbitals.", "dipole_and_polarisability": "ωB97M-V without its VV10 term, in PySCF, with all electrons in x2c-TZVPPall and diffuse functions. The polarisability is the electronic part alone, from the dipole in small static fields."}, "checks_against_measurements": ["On 1 measured peak cross section of a transition metal's compound, BEB on Hartree–Fock's levels is off by 0.30 Å² (2.0%), but that is too few to judge. BEB on G₀W₀'s levels is off by 9.7%.", "The rates, and the cross sections away from the peak, aren't checked.", "On 23 measured first photoelectron bands of transition metals' compounds (mostly closed shells), G₀W₀ is off by a mean of 0.25 eV (2.6%) and at most 0.7 eV, which passes the limit of 5% that was set beforehand. Their deeper levels aren't checked.", "On 16 measured polarisabilities (of hydrides, halides, three metallocenes and OsO4), ωB97M-V is off by a mean of 0.31 Å³ (3.6%), which passes the limit of 6% that was set beforehand, as do its trends. It had no case like this one, so this counts as unchecked."], "vertical_ionisation_energy_eV": {"ωB97M-V": 8.3, "PBE0-D3(BJ)": 8.28, "r²SCAN-D4": 8.28, "B2GP-PLYP-D3(BJ)": 8.44, "CCSD(T)": 8.43}, "Hartree–Fock_orbitals_[binding_eV,kinetic_eV,electrons]": [[8.5, 28.1, 2, "moved to the ionisation energy"], [10.7, 61.1, 2], [11.8, 78.0, 2], [12.0, 66.2, 4], [12.6, 77.9, 2], [13.3, 41.7, 2], [15.2, 34.5, 4], [16.7, 32.7, 2], [18.5, 29.4, 2], [21.3, 33.0, 2], [25.4, 38.5, 2], [30.0, 40.0, 2], [68.8, 70.3, 6], [108.1, 44.7, 2], [306.3, 435.9, 6]], "BEB_cross_section_Å²": {"10 eV": 0.385, "12 eV": 0.924, "15 eV": 2.36, "20 eV": 5.05, "30 eV": 8.97, "50 eV": 12.3, "70 eV": 13.0, "100 eV": 12.8, "200 eV": 10.4, "500 eV": 6.28, "1000 eV": 3.85}, "its_peak": {"eV": 78, "Å²": 13.1}, "BEB_rate_coefficient_for_Maxwellian_electrons_m³_per_s": {"kT = 2 eV": {"value": 5.3e-16, "with_the_methods'_highest_and_lowest_ionisation_energies": [5e-16, 5.4e-16]}, "kT = 3 eV": {"value": 3.5e-15, "with_the_methods'_highest_and_lowest_ionisation_energies": [3.3e-15, 3.5e-15]}, "kT = 5 eV": {"value": 2e-14, "with_the_methods'_highest_and_lowest_ionisation_energies": [1.9e-14, 2e-14]}, "kT = 10 eV": {"value": 9.4e-14, "with_the_methods'_highest_and_lowest_ionisation_energies": [9.3e-14, 9.4e-14]}}, "on_G₀W₀'s_levels": {"G₀W₀_levels_[binding_eV,kinetic_eV,electrons,make-up]": [[8.3, 36.9, 2, "32% C 2p, 32% H 1s"], [9.2, 67.7, 2, "70% Pd 4d, 25% C 2p"], [9.6, 80.4, 4, "95% Pd 4d"], [10.3, 69.7, 2, "79% Pd 4d"], [11.5, 49.7, 2, "43% C 2p, 40% Pd 4d"], [12.3, 36.7, 2, "49% C 2p, 25% H 1s"], [14.0, 34.2, 4, "58% C 2p, 29% H 1s"], [15.3, 32.6, 2, "69% C 2p, 23% H 1s"], [16.9, 29.3, 2, "61% C 2p, 26% H 1s"], [19.2, 33.6, 2, "36% C 2p, 32% H 1s"], [22.2, 39.5, 2, "48% C 2s, 24% C 2p"], [25.7, 40.7, 2, "66% C 2s"], [60.1, 70.8, 6, "99% Pd 4p", "DFT's"], [95.4, 45.4, 2, "98% Pd 4s", "DFT's"], [280.3, 435.5, 6, "99% C 1s", "DFT's"]], "BEB_cross_section_Å²": {"10 eV": 0.47, "12 eV": 1.52, "15 eV": 3.45, "20 eV": 6.73, "30 eV": 11.2, "50 eV": 14.7, "70 eV": 15.5, "100 eV": 15.1, "200 eV": 12.1, "500 eV": 7.24, "1000 eV": 4.42}, "its_peak": {"eV": 74, "Å²": 15.5}, "BEB_rate_coefficient_for_Maxwellian_electrons_m³_per_s": {"kT = 2 eV": 7.5e-16, "kT = 3 eV": 4.9e-15, "kT = 5 eV": 2.6e-14, "kT = 10 eV": 1.2e-13}, "agreement": "Its first level, at 8.27 eV, is within 1% of ωB97M-V's vertical ionisation energy. Its peak is 19% above that on Hartree–Fock's levels, and its rate at kT = 3 eV is 40% above theirs."}, "in_ωB97M-V": {"dipole_moment_D": 2.51, "mean_polarisability_Å³": 11.0}, "atoms_in_ωB97X-D3(BJ)_Å": "Pd 0.000 0.000 0.000; C -2.021 -0.987 -0.642; C -1.702 0.155 -1.334; C -1.360 1.366 -0.620; H -2.420 -0.938 0.367; H -2.107 -1.936 -1.159; H -1.464 0.085 -2.391; H -0.993 2.210 -1.191; H -1.946 1.636 0.255; H 1.062 1.080 0.459", "run_times": ["ωB97X-D3(BJ) relaxations of a neutral species, with its vibrations, and its single points in four functionals and with spin–orbit coupling, and its ions at that structure, its Hartree–Fock orbitals and its dipole in small fields, in PySCF (10 atoms): 810 s on 4 vCPUs (AMD EPYC).", "ωB97X-D3(BJ) single points of a neutral and its cation, with the neutral's Hartree–Fock orbitals and G0W0 levels, in PySCF (10 atoms): 31 s on 4 vCPUs (Intel Xeon)."]}